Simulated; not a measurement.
{"formula": "EuSe", "space_group": "Fm-3m", "property": "the electronic and static permittivities, Born charges and optical vibrations at Γ", "method": {"name": "the dielectric response, starting from the crystal as relaxed in HSE06+D3", "program": "our DFT code", "run_in": "HSE06+D3", "as_run": ["Our DFT code calculated the response to a field and the vibrations at Γ by perturbation theory in HSE06+D3, for the relaxed crystal, in its magnetic order."], "by_quantity": ["birefringence: HSE06+D3, of the electrons alone, at long wavelengths; in size", "refractive index: HSE06+D3, of the electrons alone, at long wavelengths"], "in_general": "Perturbation theory gives the electronic permittivity and, except in most magnets, the Born charges. Where it can't take the ground state's functional, another stands in. Harmonic vibrations give the ions' part. Against measurements, r²SCAN's electronic permittivity was typically 5% off (HSE06's 2%), at worst 31% high or 66% low, and the top frequency 3%. Across 120 crystals, r²SCAN's static permittivity was typically 4% off below 20, and 21% above. Our DFT code gives the electrons' response and force constants. A repeat uses VASP. Our own scripts take slopes where runs give only forces or Berry phases, impose symmetry and sum rules, find the modes, and apply Gonze and Lee's formulas.", "caveats": ["In our test on EuS, HSE06's electronic permittivity was about two fifths above the measured one."]}, "notes": ["In our test on EuS, HSE06's electronic permittivity was about two fifths above the measured one."], "values": {"electronic_permittivity": 6.77, "static_permittivity": 12.7, "refractive_index": 2.602, "birefringence": 0, "lowest_optical_vibration_at_Γ_in_cm⁻¹": 135, "highest_vibration_at_Γ_without_the_longitudinal_shift_in_cm⁻¹": 135, "highest_vibration_at_Γ_with_the_longitudinal_shift_in_cm⁻¹": 185}, "structure": {"cell": {"a": 6.088}, "sites": [["Eu", "4a", 0, 0, 0], ["Se", "4b", 0.5, 0.5, 0.5]], "relaxed_in": "HSE06+D3", "starting_structure": "a measured one from the Crystallography Open Database"}, "notes_on_the_results": {"notes": ["Our DFT code calculated the response to a field and the vibrations at Γ by perturbation theory in HSE06+D3, for the relaxed crystal, in its magnetic order.", "Electronic permittivity ε∞, with the ions held: 6.77. Well below the gap and above the vibrations, the mean gives a refractive index of 2.602.", "Born charges in e, as means over directions: Eu +2.53, Se −2.53.", "Static permittivity, with the ions free and the cell held: 12.7. The ions' part comes from the vibration at 135 cm⁻¹, whose kinetic energy is 66% Se and 34% Eu.", "Optical vibrations at Γ, without the longitudinal shift, in cm⁻¹: 135* (×3). Those marked * are infrared-active. With the field that a long polar wave brings, the highest frequency in any direction is 185 cm⁻¹."]}, "run_times": {"this_calculation": ["Our DFT code, HSE06+D3 DFPT Γ-point phonons with their ground state (2 atoms, 9×9×9 k-mesh, spin-polarised): 3.5 min on 32 vCPUs (Intel Xeon).", "Our DFT code, HSE06 single point (2 atoms, 5×5×5 k-mesh, spin-polarised): 11 s on 16 vCPUs (Intel Xeon).", "Our DFT code, HSE06 DFPT permittivity and Born charges with their ground state (2 atoms, 5×5×5 k-mesh, 8×8×8 k-mesh for the field's response in a reduced basis, 3×3×3 k-mesh for the exact exchange in that response, spin-polarised): 86 s on 16 vCPUs (Intel Xeon).", "Together these used 2.3 vCPU-hours."]}}